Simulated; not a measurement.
{"material": "AlN with In on 16.7% of the cation sites and Gd on 16.7% of the cation sites, stress-free", "series": ["AlN with 8 X on cation sites and 8 Gd on cation sites, in a cell of 48 formula units, stress-free: the element X changes", "AlN with 8 In on cation sites and 8 X on cation sites, in a cell of 48 formula units, stress-free: the element X changes", "AlN with n In on cation sites and n Gd on cation sites, in a cell of 48 formula units, stress-free: the number n changes"], "method": "Plane-wave PAW DFT in our DFT code, with static nuclei, in a neutral periodic cell of 48 formula units, Al32In8Gd8N48. Structures were searched with the learned potential PET-MAD, which also proposed the steps, and relaxed on r²SCAN+rVV10's forces at the k-point (¼, ¼, ¼). Values in r²SCAN, PBEsol and LDA are each relaxed again in that functional, on its own lattice, and HSE06's are single points on the r²SCAN+rVV10 structures. Energies, gaps and charges are taken on four k-points that include Γ, after a search for lower electronic states, which also tries spin in the main method, and in the others if the gap is narrow. A gap is between the last filled and the first empty level there, a defect's included. The smooth cutoff is centred at 570 eV, or 510 eV in HSE06. The cell's size and c/a are free, and it keeps its hexagonal shape. The cations are in one fixed quasi-random arrangement. The 4f shell of Gd is held in the core. Coordinations are Hoppe's effective ones, with their weighted bond lengths. The dopants' and vacancies' sites aren't searched again in the reversed state, so it can differ in energy. Uniform reversal is a climbing elastic band on which the columns of atoms along c are held in step. The atoms are otherwise free. A barrier is its top over the starting state. That top wasn't tested for a second unstable direction, so a lower way may lie beside it. The polarisation is half the charge that a reversal moves along c, by Berry phases. Those phases, and the images' and the reversed state's energies, are at (¼, ¼, ¼). The steepest slope is the field along c at which the band's own path would run downhill throughout. Nothing is relaxed in a field, so it only estimates the intrinsic coercive field. Real films switch by nuclei and moving walls, at lower fields. The free path holds no atoms, and its barrier depends on the cell's size. It was searched with PET-MAD, on which its way between the saddles rests. The other methods have only the saddle that is highest in the main one.", "known_errors": ["The checks against measurements give mean differences, for r²SCAN+rVV10 unless another method is named. Our marks were set beforehand. A value's is in brackets, and changes between compositions or stresses have to be within 50% of their size, with 80% going the right way.", "The polarisation, against the remanent one of AlScN, AlBN, AlYN, AlGdN, GaScN and ZnMgO films: 7% off on 15 values (mark 10%); the changes are 37% off; 6 of 6 go the right way. This met our marks.", "The steepest slope of a uniform reversal's energy against its polarisation, in stress-free cells, against alloy films' coercive fields: 4.0 times as large on 9 values (mark 50%). This missed our marks. In clamped AlScN it's 6 times. Films switch by nuclei and moving walls.", "That slope's relative changes, against those of coercive fields: the changes are 39% off; 12 of 14 go the right way. This met our marks.", "Barriers have no measured values. Other dopants weren't checked, nor the effects of vacancies.", "VASP's r²SCAN+rVV10 differs by 1% on 6 barriers (of 228 meV per formula unit on average).", "In undoped crystals, on 24 barriers (of 409 meV per formula unit on average), the differences from the RPA are 3% for r²SCAN+rVV10, 4% for r²SCAN, 8% for PBEsol, 4% for LDA and 2% for HSE06.", "The free path is searched twice, the second time harder, and the lower sound one is kept. ", "Our DFT code warns that the Berry phases' mesh is coarse, but 2×2×4 k-points changed 7 polarisations by 0.2% at most.", "Another quasi-random arrangement of the dopants changed 12 uniform barriers by 4% on average, and 19 meV per formula unit at most."], "starting_state": {"r²SCAN+rVV10": {"a_A": 3.294, "c_A": 5.232, "c_over_a": 1.588, "mean_u": 0.384, "least_and_most_buckling_of_a_column_A": [0.26, 0.77], "volume_per_cation_site_A3": 24.58, "by_element": {"Al": {"coordination": 4.0, "bond_A": 1.916, "bader_charge_e": 2.49}, "In": {"coordination": 4.0, "bond_A": 2.144, "bader_charge_e": 1.51}, "Gd": {"coordination": 4.0, "bond_A": 2.246, "bader_charge_e": 1.87}, "N": {"coordination": 3.5, "bond_A": 1.958, "bader_charge_e": -2.22}}}, "gap_eV": {"r²SCAN+rVV10": 2.55, "HSE06": 3.31}}, "uniform_reversal": {"by the layered hexagonal structure": {"motion": "Each buckled layer flattens, and buckles the other way.", "barrier_meV_per_formula_unit": {"r²SCAN+rVV10": 283.3, "r²SCAN": 291.1, "PBEsol": 243.5, "LDA": 247.4, "HSE06": 282.9}, "polarisation_uC_per_cm2": {"r²SCAN+rVV10": 117.4, "r²SCAN": 117.1, "PBEsol": 117.0, "LDA": 119.0}, "steepest_slope_as_a_field_there_and_back_MV_per_cm": {"r²SCAN+rVV10": [29.7, 30.4], "r²SCAN": [30.4, 31.3], "PBEsol": [26.1, 26.8], "LDA": [26.8, 27.6]}, "reversed_state's_energy_meV_per_formula_unit": {"r²SCAN+rVV10": 0.1, "r²SCAN": 0.0, "PBEsol": -0.2, "LDA": 0.0}, "r²SCAN+rVV10": {"anions'_mean_travel_against_the_cations_A": 1.212, "effective_charge_of_an_anion_over_that_travel_e": -2.97, "images": {"charge_switched_uC_per_cm2": [0.0, 6.2, 15.9, 30.2, 51.7, 82.0, 119.3, 154.1, 183.1, 204.3, 218.9, 228.5, 234.9], "energy_meV_per_formula_unit": [0.0, 14.1, 56.1, 119.5, 193.5, 257.5, 283.4, 259.4, 197.1, 122.5, 56.8, 14.2, 0.1], "largest_force_left_eV_per_A": 0.04}}, "top": {"r²SCAN+rVV10": {"a_A": 3.476, "c_A": 4.554, "c_over_a": 1.31, "mean_u": 0.5015, "least_and_most_buckling_of_a_column_A": [-0.03, 0.02], "volume_per_cation_site_A3": 23.83, "by_element": {"Al": {"coordination": 4.0, "bond_A": 1.957, "bader_charge_e": 2.5}, "In": {"coordination": 4.5, "bond_A": 2.177, "bader_charge_e": 1.57}, "Gd": {"coordination": 4.7, "bond_A": 2.265, "bader_charge_e": 1.87}, "N": {"coordination": 3.8, "bond_A": 2.009, "bader_charge_e": -2.24}}}, "gap_eV": {"r²SCAN+rVV10": 1.94, "HSE06": 2.63}}}}, "lowest_free_path_found": {"search": "PET-MAD relaxed 10 paths, towards 1 reversed state. The one that was kept, by its r²SCAN+rVV10 top, began as the route by the layered hexagonal structure, taken by single columns. It has 18 high summits in PET-MAD, of which r²SCAN+rVV10 refined 1.", "barrier_meV_per_formula_unit": {"r²SCAN+rVV10": 64.9, "r²SCAN": 58.1, "PBEsol": 64.1, "LDA": 69.3, "HSE06": 55.4}, "r²SCAN+rVV10": {"barrier_eV_per_cell": 3.12, "barrier_over_the_lowest_uniform_one": 0.23, "columns_at_the_top": {"under a fifth of the way": 13, "on their way": 1, "over four fifths of the way": 10}}, "top": {"r²SCAN+rVV10": {"a_A": 3.3, "c_A": 5.355, "c_over_a": 1.623, "mean_u": 0.4835, "least_and_most_buckling_of_a_column_A": [-0.77, 0.83], "volume_per_cation_site_A3": 25.25, "by_element": {"Al": {"coordination": 3.9, "bond_A": 1.906, "bader_charge_e": 2.49}, "In": {"coordination": 4.0, "bond_A": 2.155, "bader_charge_e": 1.52}, "Gd": {"coordination": 4.0, "bond_A": 2.248, "bader_charge_e": 1.89}, "N": {"coordination": 3.4, "bond_A": 1.948, "bader_charge_e": -2.23}}}, "gap_eV": {"r²SCAN+rVV10": 2.44, "HSE06": 3.19}}}, "changes": {"from": "AlN, stress-free", "the barrier to uniform reversal by the layered hexagonal structure, in meV per formula unit": {"r²SCAN+rVV10": 57.1, "r²SCAN": 56.3, "PBEsol": 49.0, "LDA": 53.3, "HSE06": 59.3, "methods_agree_on_the_sign": "yes"}, "the barrier on the lowest free path found, in meV per formula unit": {"r²SCAN+rVV10": -30.1, "r²SCAN": -33.3, "PBEsol": -28.4, "LDA": -26.7, "HSE06": -36.6, "methods_agree_on_the_sign": "yes"}, "the polarisation that reverses by the layered hexagonal structure, in μC/cm²": {"r²SCAN+rVV10": -17.6, "r²SCAN": -17.6, "PBEsol": -16.8, "LDA": -17.0, "methods_agree_on_the_sign": "yes"}}, "r²SCAN+rVV10_structure_at_the_top_by_the_layered_hexagonal_structure": {"cell_A": [[10.43, 0.0, 0.0], [0.0, 12.043, 0.0], [0.0, 0.0, 9.107]], "fractional_positions": {"Al": "0.9935 0.0194 0.9688; 0.1565 0.2439 0.9738; 0.9922 0.1611 0.2362; 0.9915 0.0108 0.4750; 0.1523 0.2468 0.4695; 0.9922 0.1680 0.7063; 0.1552 0.4065 0.7150; 0.9989 0.6801 0.2276; 0.1528 0.9322 0.2286; 0.9901 0.4994 0.4822; 0.9883 0.6702 0.7127; 0.1528 0.9310 0.7139; 0.3269 0.1684 0.2284; 0.5065 0.4040 0.2257; 0.5100 0.2439 0.4670; 0.3411 0.4885 0.9655; 0.5098 0.7452 0.9420; 0.5048 0.9235 0.2329; 0.5157 0.7534 0.4930; 0.5088 0.9159 0.7088; 0.8336 0.2441 0.9561; 0.6727 0.1566 0.2425; 0.6722 0.9965 0.4747; 0.8312 0.2454 0.4835; 0.6745 0.1575 0.7002; 0.8320 0.4107 0.7111; 0.6663 0.5005 0.9499; 0.8405 0.9250 0.2418; 0.6746 0.4991 0.4878; 0.8343 0.7540 0.4808; 0.6773 0.6699 0.7123; 0.8368 0.9228 0.7036", "In": "0.1621 0.4087 0.2235; 0.3339 0.9981 0.9736; 0.3382 0.0063 0.4709; 0.3251 0.1676 0.7189; 0.5097 0.4103 0.7174; 0.3337 0.6653 0.7199; 0.6696 0.9957 0.9711; 0.8304 0.7629 0.9647", "Gd": "0.9987 0.4931 0.9634; 0.1677 0.7648 0.9653; 0.1623 0.7581 0.4742; 0.5070 0.2473 0.9729; 0.3425 0.6676 0.2150; 0.3360 0.4841 0.4741; 0.8294 0.4068 0.2261; 0.6737 0.6703 0.2220", "N": "0.9942 0.0077 0.2332; 0.1542 0.2307 0.2333; 0.9918 0.1681 0.4785; 0.1380 0.4043 0.4788; 0.9930 0.0091 0.7123; 0.1460 0.2497 0.7128; 0.9942 0.1759 0.9660; 0.1855 0.3991 0.9624; 0.0029 0.5249 0.2395; 0.1484 0.7702 0.2221; 0.9793 0.6578 0.4921; 0.1493 0.9413 0.4706; 0.9964 0.4960 0.7101; 0.1427 0.7693 0.7196; 0.9929 0.6696 0.9538; 0.1447 0.9450 0.9739; 0.3370 0.0021 0.2277; 0.5075 0.2406 0.2372; 0.3310 0.1900 0.4587; 0.5295 0.4020 0.4710; 0.3312 0.9847 0.7182; 0.5153 0.2319 0.7028; 0.3118 0.1712 0.9902; 0.5084 0.4315 0.9685; 0.3491 0.4771 0.2079; 0.5061 0.7745 0.2214; 0.3604 0.6729 0.4752; 0.5170 0.9121 0.4856; 0.3169 0.4832 0.7325; 0.5208 0.7559 0.7159; 0.3575 0.6545 0.9582; 0.5021 0.9008 0.9579; 0.6679 0.9973 0.2416; 0.8316 0.2249 0.2338; 0.6710 0.1591 0.4730; 0.8313 0.4115 0.4869; 0.6726 0.9986 0.7054; 0.8299 0.2459 0.7063; 0.6893 0.1635 0.9707; 0.8090 0.4005 0.9508; 0.6484 0.4899 0.2249; 0.8553 0.7693 0.2427; 0.6727 0.6666 0.4855; 0.8367 0.9209 0.4753; 0.6846 0.5090 0.7126; 0.8319 0.7605 0.7064; 0.6629 0.6602 0.9503; 0.8512 0.9312 0.9725"}}, "run_times": ["one route's r²SCAN+rVV10 relaxations and elastic bands in our DFT code, with starts and steps from PET-MAD (96 atoms): 1,047 s on 8 vCPUs (Intel Xeon 6975P-C).", "a search for paths with PET-MAD, and its r²SCAN+rVV10 saddles in our DFT code, 2 runs (96 atoms): 2,656 to 5,461 s each on 16 vCPUs (AMD EPYC 9755, Intel Xeon 6975P-C).", "r²SCAN+rVV10 single points in our DFT code, with a search for lower electronic states and Bader charges (96 atoms): 825 s on 8 vCPUs (AMD EPYC 9755).", "the phases, bands and saddle relaxed again in r²SCAN, in our DFT code, with steps from PET-MAD (96 atoms): 617 s on 8 vCPUs (AMD EPYC 9755).", "r²SCAN single points in our DFT code, with a search for lower electronic states (96 atoms): 330 s on 8 vCPUs (AMD EPYC 9755).", "the phases, bands and saddle relaxed again in PBEsol, in our DFT code, with steps from PET-MAD (96 atoms): 601 s on 8 vCPUs (AMD EPYC 9755).", "PBEsol single points in our DFT code, with a search for lower electronic states (96 atoms): 183 s on 8 vCPUs (AMD EPYC 9755).", "the phases, bands and saddle relaxed again in LDA, in our DFT code, with steps from PET-MAD (96 atoms): 428 s on 8 vCPUs (AMD EPYC 9755).", "LDA single points in our DFT code, with a search for lower electronic states (96 atoms): 173 s on 8 vCPUs (AMD EPYC 9755).", "HSE06 single points in our DFT code, with a search for lower electronic states (96 atoms): 38 s on one H100.", "r²SCAN+rVV10 single points in our DFT code, with a search for lower electronic states and Berry phases (96 atoms): 388 s on 8 vCPUs (AMD EPYC 9755).", "r²SCAN single points in our DFT code, with a search for lower electronic states and Berry phases (96 atoms): 360 s on 8 vCPUs (AMD EPYC 9755).", "PBEsol single points in our DFT code, with a search for lower electronic states and Berry phases (96 atoms): 307 s on 8 vCPUs (AMD EPYC 9755).", "LDA single points in our DFT code, with a search for lower electronic states and Berry phases (96 atoms): 231 s on 8 vCPUs (AMD EPYC 9755)."]}